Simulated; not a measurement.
{"formula": "Ni2Pd2Zn3", "space_group": "R-3m", "property": "relaxed structure and formation energy", "method": {"name": "r²SCAN", "program": "dft", "known_error": "On alloys and other crystals with few anions or none in our tests, it missed measured formation enthalpies by 0.05 eV per atom and volumes by 1.5% on average. Its competing phases and elements may have used any of our builds. Put on one zero, their energies agreed within 0.13 meV per atom in nine of ten, but about one magnetic run in fifty ended in another state."}, "notes": ["A learned potential took the relaxation's first steps, and DFT finished it. No distortion of lower symmetry was looked for, except any that an order of spins or orbitals brings, so the crystal may be unstable against one.", "The hull is built from a list of measured and predicted phases of these elements, in the same method. Most of those were relaxed by a learned potential and then loosely by DFT, which in a few left the potential's cell as it was.", "In our tests the cohesive energies of 22 transition metals missed by 0.4 eV per atom on average, and a compound carries its elements' errors in proportion.", "The states at the Fermi level are averaged over about 0.1 eV.", "A label such as Zn1 counts that element's sites, in the structure's order.", "The formation energy is relative to ferromagnetic fcc Ni, fcc Pd (ferromagnetic in r²SCAN, unlike the real metal; the moments lower that metal by about 10 meV per Pd atom) and hcp Zn.", "Our list of phases has no other structure of this formula, so none was compared."], "values": {"formation_energy_eV_per_atom": -0.31, "energy_above_hull_meV_per_atom": 103, "cohesive_energy_eV_per_atom": 3.44, "band_gap_eV": 0.0, "states_at_fermi_level_per_eV_per_atom": 0.49, "unenhanced_sommerfeld_coefficient_mJ_per_K2_per_mol_of_atoms": 1.16, "density_g_per_cm3": 9.74, "volume_Å3_per_atom": 12.81, "magnetic_order": "none", "dimensions_of_bonding": 3, "is_polar": false, "nearest_neighbours_Å": {"Zn–Zn": 2.43, "Ni–Zn": 2.49, "Pd–Zn": 2.55}, "neighbours": {"Ni": "7 Zn (3 at 2.49, 1 at 2.52 and 3 at 2.94 Å), 3 Ni at 2.59 Å and 4 Pd (1 at 2.62 and 3 at 2.89 Å)", "Pd": "7 Zn (3 at 2.55, 3 at 2.56 and 1 at 2.71 Å), 4 Ni (1 at 2.62 and 3 at 2.89 Å) and 3 Pd at 2.99 Å", "Zn1": "2 Ni at 2.52 Å, 6 Pd at 2.55 Å and 6 Zn at 3.00 Å", "Zn2": "4 Zn (1 at 2.43 and 3 at 3.00 Å), 6 Ni (3 at 2.49 and 3 at 2.94 Å) and 4 Pd (3 at 2.56 and 1 at 2.71 Å)"}, "lowest_mixture_of_other_formulas": [{"formula": "PdZn", "space_group": "P4/mmm", "share_of_atoms": 0.571, "formation_energy_eV_per_atom": -0.596, "structure_is_from": "the Materials Project"}, {"formula": "NiZn", "space_group": "P4/mmm", "share_of_atoms": 0.286, "formation_energy_eV_per_atom": -0.254, "structure_is_from": "the Materials Project"}, {"formula": "Ni", "share_of_atoms": 0.143}], "energy_above_that_mixture_meV_per_atom": 103}, "structure": {"cell": {"a": 4.141, "c": 18.122}, "sites": [["Ni", "6c", 0, 0, 0.139], ["Pd", "6c", 0, 0, 0.2836], ["Zn", "3a", 0, 0, 0], ["Zn", "6c", 0, 0, 0.433]], "relaxed_in": "r²SCAN", "before_relaxation": {"source": "a calculated one from the Alexandria database", "space_group": "C2/m", "cell": {"a": 7.347, "b": 4.167, "c": 6.532, "beta": 110.53}, "sites": [["Ni", "4i", 0.1369, 0, 0.417], ["Pd", "4i", 0.2853, 0, 0.8503], ["Zn", "2a", 0, 0, 0], ["Zn", "4i", 0.4296, 0, 0.298]]}}, "notes_on_the_results": {"notes": ["The crystal's relaxation began in space group C2/m with 7 atoms in the primitive cell, and ended within 0.03 Å of the higher symmetry of space group R-3m.", "No lower state came from starting with parallel or opposed spins."]}, "run_times": {"relaxation_and_ground_state": ["The learned potential PET-OMat, first guess at the structure, which DFT may not use (7 atoms): 9 s on 4 vCPUs (AMD EPYC).", "r²SCAN single point, 8 runs (7 atoms): from 10 s (400 k-points, light settings) to 24 s (405 k-points, spin-polarised, light settings) on 4 vCPUs (AMD EPYC), summing to 2.1 min.", "r²SCAN single point, 4 runs (14 atoms, 200 k-points, spin-polarised, light settings): 11 to 21 s each on 16 vCPUs (AMD EPYC), summing to 63 s.", "r²SCAN relaxation, 2 runs (7 atoms): 13 s (405 k-points, 8 steps) and 19 s (1,008 k-points, 7 steps) on 16 vCPUs (AMD EPYC).", "r²SCAN single point with band energies (7 atoms, 500 k-points, bands at 637 k-points): 10 s on 16 vCPUs (AMD EPYC).", "Together these used 37 vCPU-minutes."]}}